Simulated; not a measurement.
{"formula": "CsYSeS", "space_group": "P6_3mc", "property": "refractive index and optical absorption", "method": {"name": "r²SCAN+rVV10 by independent particles, moved to HSE06's gap, without excitons, local fields, phonons or spin–orbit coupling", "program": "dft", "known_error": "In our tests on 54 crystals with direct gaps over 1.2 eV, it missed the refractive index measured below the gap by 3% on average, while Abbe numbers were about a quarter too high, and absorption near the edge was often only half the measured."}, "notes": ["The onsets share the error of HSE06's gap. In our tests on 150 semiconductors to which it gave 1 to 4 eV, HSE06 missed the measured gap by 0.3 eV on average, and was up to about 1 eV too narrow in ionic ones.", "The remaining notes are on the crystal's structure and ground state.", "The gap in r²SCAN+rVV10 is typically 20 to 30% too narrow, by our tests."], "caution": "Some of these results are doubtful; see the notes after them.", "values": {"refractive_index_at_long_wavelengths": 2.22, "electronic_permittivity": 4.93, "refractive_index_at_589_nm": 2.34, "refractive_index_at_589_nm_by_polarisation": {"across c": 2.36, "along c": 2.29}, "birefringence_at_long_wavelengths": 0.049, "birefringence_at_589_nm": 0.067, "abbe_number": 14, "onset_of_direct_absorption_at_1_per_μm_eV": 3.54, "onset_above_band_gap_eV": 0.73, "onset_of_direct_absorption_at_10_per_μm_eV": 3.71, "direct_absorption_at_589_nm_per_μm": 0, "efficiency_of_an_ideal_solar_cell_0.5_μm_thick_by_direct_absorption_percent": 0.8}, "structure": {"cell": {"a": 4.134, "c": 16.313}, "sites": [["Cs", "2b", "1/3", "2/3", 0], ["Y", "2a", 0, 0, 0.2428], ["Se", "2b", "1/3", "2/3", 0.3408], ["S", "2b", "1/3", "2/3", 0.6553]], "relaxed_in": "r²SCAN+rVV10", "starting_structure": "a calculated one from the Open Quantum Materials Database"}, "ground_state": {"method": "r²SCAN+rVV10", "program": "dft", "energy_above_hull_meV_per_atom": 4, "magnetic_order": "none"}, "notes_on_the_results": {"notes": ["Every transition is moved up by 0.59 eV, which makes the least direct gap 3.54 eV, as in HSE06. The band gap in HSE06 is 2.81 eV, and without phonons nothing is absorbed between the two.", "The transition across r²SCAN+rVV10's least direct gap, at M, is allowed: its Kane energy 2|p|²/m is 1.36 eV, as a mean over polarisations (2.0 across c and 0.00 along c). Another strong transition lies only 0.11 eV higher, and isn't counted.", "Some polarisation reaches 1 per μm at 3.54 eV, and at 3.62 eV all of them do, a spread of 0.09 eV. By axis, it is first reached at 3.54 eV across c and 3.62 eV along c.", "Up to 11 eV, the mean ε₂, smoothed by 0.1 eV, has peaks of 6.2 at 4.3 eV, 8.5 at 6.6 eV and 8.4 at 7.5 eV.", "Sunlight (AM1.5G) offers 3.0 mA/cm² above the band gap of 2.81 eV, of which a film 500 nm thick on a mirror, with no reflection at its front, absorbs 0.4 by direct transitions. With only the radiative loss of a perfect absorber with that gap, a film's efficiency would be 0.8%. With so indirect a gap a real film also absorbs with a phonon's help, as silicon does, and could be far more efficient.", "Spin–orbit coupling, which is left out, narrows the least direct gap by 0.07 eV, and may move the onsets by as much."]}, "run_times": {"this_property": ["HSE06 single point (8 atoms, 72 k-points): 10 s on 16 vCPUs (Intel Xeon).", "r²SCAN+rVV10 single point with independent-particle optics (8 atoms, 98 k-points, 95 bands, k·p interpolation between the k-points): 58 s on 4 vCPUs (Intel Xeon).", "r²SCAN+rVV10 single point with independent-particle optics (8 atoms, 98 k-points, 1 k-point for the optics, 29 empty bands): 30 s on 4 vCPUs (Intel Xeon).", "Together these used 8.5 vCPU-minutes."]}}